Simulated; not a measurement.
{"formula": "Sm9Ga4", "space_group": "I4/m", "property": "surface energy and work function", "of": {"face": "(1 1 0)", "terminations": ["Sm, with Sm at 0.57 Å and Ga at 1.60 Å beneath it as cut", "Ga, with Sm at 0.40 Å and Sm at 0.54 Å beneath it as cut"]}, "method": {"name": "r²SCAN on a slab", "program": "our DFT code", "known_error": "In our r²SCAN tests, work functions were 0.2 eV too low on average and up to 0.7 (37 faces of 16 crystals), and five elements' mean surface energies within 21% of measurement; compounds' are untested."}, "notes": ["The surface stress is rough: in our test on one face of a metal, it went from 0.8 to 1.9 N/m with the mesh and the thickness.", "The cut breaks 21.0 Sm–Sm (3.41 to 3.90 Å) and 14.0 Sm–Ga (2.98 to 3.50 Å) bonds per nm², for the two new faces together.", "The slab's two sides differ, so its energy and stress are their means, and any pair of numbers is in the order of the terminations.", "The slab is bare and stoichiometric. A learned potential (PET-OMat) chose its cut and starting positions, from which r²SCAN relaxed it, with its middle held. A reconstruction may have been missed, and no other thickness was tried.", "The remaining notes are on the crystal's structure and ground state.", "Sm is calculated as trivalent, with its 4f electrons held in the core, so their moment and levels are left out. Its PAW file is pslibrary's, regenerated with an added f projector that was set by agreement with VASP."], "structure": {"cell": {"a": 11.911, "c": 5.097}, "sites": [["Sm", "2a", 0, 0, 0], ["Sm", "8h", 0.093, 0.373, 0], ["Sm", "8h", 0.3158, 0.6127, 0], ["Ga", "8h", 0.1134, 0.7689, 0]], "relaxed_in": "r²SCAN", "starting_structure": "a measured one from the Crystallography Open Database", "slab": {"atoms": 26, "thickness_A": 16.8, "surface_cell": {"a": 5.1, "b": 8.8, "gamma": 73.2}}}, "values": {"mean_surface_energy_J_per_m2": 1.13, "work_function_eV": [2.6, 3.1], "mean_tensile_surface_stress_averaged_over_directions_N_per_m": 1.2, "outer_atoms_move_out_from_slab_middle_A": [{"Sm": -0.14}, {"Ga": -0.33}]}, "ground_state": {"method": "r²SCAN", "program": "our DFT code", "energy_above_hull_meV_per_atom": 2, "magnetic_order_without_4f_moments": "none"}, "notes_on_the_results": {"notes": ["Another cut of this face gives 1.14 J/m², as the mean of its two sides."]}, "run_times": {"this_property": ["The learned potential PET-OMat, first guess at the structure, which DFT may not use (13 atoms): 9 s on 4 vCPUs (AMD EPYC).", "The learned potential PET-OMat, screening and relaxations of candidate slabs, 3 runs (at most 112 atoms): from 54 s (1 face) to 6.2 min (13 faces) on 16 vCPUs (AMD EPYC), summing to 8.3 min.", "Our DFT code, r²SCAN relaxation in a fixed cell, 5 runs (cell with vacuum): from 69 s (65 atoms, 16 k-points, 6 steps) to 4.7 min (52 atoms, 20 k-points, 7 steps) on 16 vCPUs (AMD EPYC), summing to 11 min.", "Our DFT code, r²SCAN single point, 10 runs: from 30 s (13 atoms, 605 k-points) to 5.0 min (52 atoms, 42 k-points, cell with vacuum) on 16 vCPUs (AMD EPYC), summing to 18 min.", "Together these used 10 vCPU-hours.", "These runs were for 5 cuts of its faces together."]}}